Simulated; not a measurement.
{"formula": "KI", "space_group": "Fm-3m", "property": "the electronic and static permittivities, Born charges and optical vibrations at Γ", "method": {"name": "the dielectric response, starting from the crystal as relaxed in HSE06", "program": "our DFT code", "run_in": "HSE06", "as_run": ["Our DFT code calculated the response to a field and the vibrations at Γ by perturbation theory in HSE06, for the relaxed crystal."], "by_quantity": ["birefringence: HSE06, of the electrons alone, at long wavelengths; in size", "refractive index: HSE06, of the electrons alone, at long wavelengths"], "in_general": "Perturbation theory gives the electronic permittivity and, except in most magnets, the Born charges. Where it can't take the ground state's functional, another stands in. Harmonic vibrations give the ions' part. Against measurements, r²SCAN's electronic permittivity was typically 5% off (HSE06's 2%), at worst 31% high or 66% low, and the top frequency 3%. Across 120 crystals, r²SCAN's static permittivity was typically 4% off below 20, and 21% above. Our DFT code gives the electrons' response and force constants. A repeat uses VASP. Our own scripts take slopes where runs give only forces or Berry phases, impose symmetry and sum rules, find the modes, and apply Gonze and Lee's formulas."}, "notes": ["Our DFT code calculated the response to a field and the vibrations at Γ by perturbation theory in HSE06, for the relaxed crystal."], "values": {"electronic_permittivity": 2.67, "static_permittivity": 5.5, "refractive_index": 1.634, "birefringence": 0, "lowest_optical_vibration_at_Γ_in_cm⁻¹": 91, "highest_vibration_at_Γ_without_the_longitudinal_shift_in_cm⁻¹": 91, "highest_vibration_at_Γ_with_the_longitudinal_shift_in_cm⁻¹": 131}, "structure": {"cell": {"a": 7.151}, "sites": [["K", "4a", 0, 0, 0], ["I", "4b", 0.5, 0.5, 0.5]], "relaxed_in": "HSE06", "starting_structure": "a measured one from the Crystallography Open Database"}, "notes_on_the_results": {"notes": ["Electronic permittivity ε∞, with the ions held: 2.67. Well below the gap and above the vibrations, the mean gives a refractive index of 1.634.", "Born charges in e, as means over directions: K +1.15, I −1.15.", "Static permittivity, with the ions free and the cell held: 5.55. The ions' part comes from the vibration at 91 cm⁻¹, whose kinetic energy is 76% K and 24% I.", "Optical vibrations at Γ, without the longitudinal shift, in cm⁻¹: 91* (×3). Those marked * are infrared-active. With the field that a long polar wave brings, the highest frequency in any direction is 131 cm⁻¹."]}, "run_times": {"this_calculation": ["Our DFT code, HSE06 DFPT Γ-point phonons with their ground state (2 atoms, 5×5×5 k-mesh): 27 s on 16 vCPUs (Intel Xeon).", "Our DFT code, HSE06 single point (2 atoms, 3×3×3 k-mesh): 3 s on 16 vCPUs (Intel Xeon).", "Our DFT code, HSE06 DFPT permittivity and Born charges with their ground state (2 atoms, 3×3×3 k-mesh, 4×4×4 k-mesh for the field's response in a reduced basis, 3×3×3 k-mesh for the exact exchange in that response): 30 s on 16 vCPUs (Intel Xeon).", "Together these used 16 vCPU-minutes."]}}